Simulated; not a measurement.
{"formula": "PtZn5", "space_group": "C2/m", "property": "orbital make-up of the electronic states", "method": {"name": "r²SCAN, with Löwdin's projections of the states", "program": "our DFT code", "known_error": "In our tests on 61 crystals, our DFT code and VASP agreed within 0.05 eV on a centre and 1 point on a share nine times in ten, but another choice of orbitals often changes a share by 10 to 60% of itself, and typically moves a centre by 0.1 eV, or by 0.3 for an early metal's d and 0.7 for a metal's p."}, "notes": ["Our DFT code projects the states on free atoms' orbitals, made orthogonal by Löwdin's method, and our own script averages over energy, so counts and shares are approximate.", "A shell's centre is the mean energy of the middle 80% of its filled states, over all its element's atoms, and its marks are the means around their 10% and 90% points. Its count includes its share of the bonds, so a formally empty shell has one too.", "In our tests against measurement (in arXiv:1505.05245 and arXiv:2007.11150), r²SCAN put the d states of Zn and Cd 1.6 to 3.2 eV too high.", "Energies are from the Fermi level, and states are counted down to −12 eV, or −17 for Zn 3d. A shell may have gaps between its marks, so its centre is a mean and needn't be a level. Weight in a distant band can pull a mark far out, and the centre too.", "Densities of states are of both spins, and are converged to about 5%, except beside narrow peaks and in dips. Those at the Fermi level are averaged over about 0.1 eV, so beside a steep edge they take in its tail.", "These states are calculated without spin–orbit coupling, which would split Pt 5d."], "caution": "Some of these results are doubtful; see the notes after them.", "structure": {"cell": {"a": 4.657, "b": 8.172, "c": 4.66, "beta": 109.1}, "sites": [["Pt", "2a", 0, 0, 0], ["Zn", "2d", 0, 0.5, 0.5], ["Zn", "4g", 0, 0.3327, 0], ["Zn", "4h", 0, 0.1659, 0.5]], "relaxed_in": "r²SCAN", "starting_structure": "a calculated one from the Alexandria database"}, "values": {"filled_shells": {"Pt 5d": {"electrons_per_atom": 9.4, "centre_eV": -3.8, "lower_mark_eV": -6.3, "upper_mark_eV": -2.2}, "Zn 3d": {"electrons_per_atom": 10.0, "centre_eV": -7.93, "lower_mark_eV": -8.6, "upper_mark_eV": -7.3}}, "states_at_the_fermi_level_per_eV_per_atom": 0.22, "mean_states_per_eV_per_atom_in_ranges_from_the_fermi_level": {"−1.5 to 0 eV": 0.28, "−0.3 to 0 eV": 0.25, "0 to 0.3 eV": 0.22, "0 to 1.5 eV": 0.26}, "shares_at_the_fermi_level_percent": {"Pt 5d": 10, "Zn 3d": 2, "the rest": 88}, "states_at_the_fermi_level_per_eV_per_atom_of_its_element": {"Pt 5d": 0.13, "Zn 3d": 0.006}}, "ground_state": {"method": "r²SCAN", "program": "our DFT code", "energy_above_hull_meV_per_atom": 54, "magnetic_order": "none"}, "notes_on_the_results": {"notes": ["Within 1.5 eV of the Fermi level the density of states, per eV and atom and averaged over about 0.1 eV, is highest (0.35) at −1.35 eV. Within 1.5 eV of the Fermi level it is lowest (0.22) at +0.25 eV.", "The rest of the states lies in shells that aren't named, such as most elements' outer s, or in no orbital, as between the atoms. At the Fermi level it is so large that the named shells are a poor description. Most metals' empty p shells aren't projected on, so their neighbours' counts and shares take in part of that weight.", "The remaining notes are on the crystal's structure and ground state.", "Another structure of this formula, one from Alexandria in space group P-62m, lies 22 meV per atom below the crystal."]}, "run_times": {"this_property": ["Our DFT code, r²SCAN single point with density of states (6 atoms, 648 k-points, 4,335-point k-mesh for the density of states): 31 s on 16 vCPUs (Intel Xeon)."]}}